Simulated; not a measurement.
{"formula": "Sr4LaMg5", "space_group": "P4/mmm", "property": "orbital make-up of the electronic states", "method": {"name": "r²SCAN, with Löwdin's projections of the states", "program": "our DFT code", "known_error": "In our tests on 61 crystals, our DFT code and VASP agreed within 0.05 eV on a centre and 1 point on a share nine times in ten, but another choice of orbitals often changes a share by 10 to 60% of itself, and typically moves a centre by 0.1 eV, or by 0.3 for an early metal's d and 0.7 for a metal's p."}, "notes": ["Our DFT code projects the states on free atoms' orbitals, made orthogonal by Löwdin's method, and our own script averages over energy, so counts and shares are approximate.", "A shell's centre is the mean energy of the middle 80% of its filled states, over all its element's atoms, and its marks are the means around their 10% and 90% points. Its count includes its share of the bonds, so a formally empty shell has one too.", "Energies are from the Fermi level, and states are counted down to −12 eV, or −17 for La 5d. A shell may have gaps between its marks, so its centre is a mean and needn't be a level. Weight in a distant band can pull a mark far out, and the centre too.", "Densities of states are of both spins, and are converged to about 5%, except beside narrow peaks and in dips. Those at the Fermi level are averaged over about 0.1 eV, so beside a steep edge they take in its tail.", "The rest of the states lies in shells that aren't named, such as most elements' outer s, or in no orbital, as between the atoms. Most metals' empty p shells aren't projected on, so their neighbours' counts and shares take in part of that weight.", "The empty d shell of Sr is projected on for the shares, and not for the counts.", "The d shells of Sr and La are wide enough to take in part of the neighbours' states, so their weight in the filled states and at the Fermi level can be too high.", "The f shell of La is empty in the free atom, so its count is mixed in from other states, and its weight in the filled states and at the Fermi level depends much on the projection."], "caution": "The crystal's structure or ground state is in some doubt; see the notes after the results.", "structure": {"cell": {"a": 4.12, "c": 21.119}, "sites": [["Sr", "2g", 0, 0, 0.1934], ["Sr", "2g", 0, 0, 0.3974], ["La", "1a", 0, 0, 0], ["Mg", "1d", 0.5, 0.5, 0.5], ["Mg", "2h", 0.5, 0.5, 0.0893], ["Mg", "2h", 0.5, 0.5, 0.2964]], "relaxed_in": "r²SCAN", "starting_structure": "a calculated one from the Alexandria database"}, "values": {"filled_shells": {"La 5d": {"electrons_per_atom": 2.9, "centre_eV": -1.06, "lower_mark_eV": -2.6, "upper_mark_eV": -0.2}, "La 4f": {"electrons_per_atom": 0.1, "centre_eV": -0.52, "lower_mark_eV": -1.5, "upper_mark_eV": -0.1}}, "states_at_the_fermi_level_per_eV_per_atom": 0.86, "mean_states_per_eV_per_atom_in_ranges_from_the_fermi_level": {"−1.5 to 0 eV": 0.69, "−0.3 to 0 eV": 0.86, "0 to 0.3 eV": 0.78, "0 to 1.5 eV": 0.77}, "shares_at_the_fermi_level_percent": {"Sr 4d": 46, "La 5d": 14, "La 4f": 2, "the rest": 38}, "states_at_the_fermi_level_per_eV_per_atom_of_its_element": {"Sr 4d": 0.98, "La 5d": 1.21, "La 4f": 0.14}}, "ground_state": {"method": "r²SCAN", "program": "our DFT code", "energy_above_hull_meV_per_atom": 38, "magnetic_order": "ferromagnetic", "kind_of_order_is_decided_in_this_method": false}, "notes_on_the_results": {"notes": ["Within 1.5 eV of the Fermi level the density of states, per eV and atom and averaged over about 0.1 eV, is highest (1.14) at the upper end of that range. Within 1.5 eV of the Fermi level it is lowest (0.29) at the lower end of that range.", "The remaining notes are on the crystal's structure and ground state.", "The magnetic order is undecided, since the lowest states are too close to rank with confidence. DFT often gives a metal weak moments that the real one lacks, so this one's may not be real."]}, "run_times": {"this_property": ["Our DFT code, r²SCAN single point with density of states, 4 runs (10 atoms, 1,024-point k-mesh for the density of states, spin-polarised): from 50 s (243 k-points) to 72 s (507 k-points) on 16 vCPUs (AMD EPYC), summing to 4.3 min.", "Of these, the runs added for the analysis of the shells (methods run: r²SCAN) used 37 vCPU-minutes.", "Of these, the runs added for the analysis of the Fermi level (methods run: r²SCAN) used 32 vCPU-minutes.", "A calculation may also rest on runs that weren't added for it."]}}